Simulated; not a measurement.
{"property": "hyperfine couplings of a paramagnetic defect, as ESR and ENDOR would see them", "host": "bixbyite Y₂O₃", "formula": "Y2O3", "defect": "Cu on a site of Y", "symbol": "Cu_Y", "charge": 1, "spin_S": "1/2", "lies_on": "site 2 of Y's 2 kinds (6 O at a mean 2.28 Å in the crystal)", "method": "Every coupling is calculated by DFT, and not measured, in the plane-wave PAW program VASP 6.6.1 (a patched build), with the tensors as in Szász, Hornos, Marsman and Gali (Phys. Rev. B 88, 075202). Each is under its method's name: the screened hybrid HSE06; DD-PBE0, an unscreened hybrid with a share of 1/ε∞ = 0.267 of exact exchange (with ε∞ from r²SCAN in our DFT code); the meta-GGA r²SCAN; or the GGA PBEsol. With less exact exchange a trapped carrier tends to spread further. The cell has 160 sites, on r²SCAN's lattice from our DFT code, with the Γ point alone, a cutoff of 450 eV and the PAW files Cu_pv, O and Y_sv. The starting structure and the spin came from an earlier search over sites, shapes and spins, in r²SCAN and HSE06 in our DFT code. HSE06 relaxed it at that spin, aiming at forces under 0.05 eV/Å. Each method was then made self-consistent at that one structure and spin, from HSE06's orbitals. The contact term includes VASP's perturbative term for the core's polarisation at Cu and O, which VASP finds with a GGA's potential in every method. It leaves out the frozen core's polarisation at Y. The calculation is scalar-relativistic, with no spin–orbit coupling, and so has no g shift and no orbital term. It has no vibrations either. Nuclear spins, moments and abundances are from EasySpin's table, after Stone (IAEA INDC(NDS)-0658 and 0650).", "lab_check": "For transition-metal guests' own nuclei, the method missed its check against 28 measured couplings: HSE06's median error in a coupling's size was 39%, with 8 within 30%. DD-PBE0's was 39%, r²SCAN's 51% and PBEsol's 48%. Even the 16 d³ and d⁵ ions of V to Fe, which have little orbital moment, were all too small in size in HSE06, by 30 to 57%. The 5 d⁷ and d⁸ ions of Co, Ni and Cu, whose orbital term is left out, were all too large, by 15 to 216%. For nuclei other than transition-metal guests' own, the method passed its check against 73 measured couplings of 45 centres: HSE06's median error in a coupling's size was 7%, with 65 within 30%. DD-PBE0's was 7%, r²SCAN's 10% and PBEsol's 19%. HSE06's median error in 16 measured quadrupole couplings' sizes was 8%, and 58 of 71 centres had the point group of their source's model. Signs weren't checked, and many of the measured values were read from abstracts or from others' tables. Another 8 measured centres have no finished calculation.", "known_error": "In tests in HSE06 on a few centres, the largest coupling of the atom with the most spin changed by up to 7% in a cell twice as large (5 centres, in SiC, AlN, Si₃N₄ and HfO₂), by up to 3% with a higher cutoff and finer grids (9 centres), and by under 1% when relaxed further (10). In the first two of those tests, weaker couplings changed by up to 11% and 6%. All of those were at the Γ point. For five more centres in smaller cells of InGaZnO₄, In₂O₃ and ZnO, three of them at a mean-value point, the higher cutoff and finer grids changed none by over 4%. In narrower gaps the spin reaches further, and the errors are larger: for Se⁺ in Si, in PBEsol, 512 sites on a mesh changed the nearest Si's coupling by about 20%, and a weaker one by over a factor of two. Each PAW file was tested on a few small radicals or free ions, against all-electron X2C in PySCF in the same functional, with the coupling's operator by our own code. Each isotope below has VASP's error in a for the worst test with s-like spin, and for the worst with pure p or d spin, whose a comes from polarisation alone, where there was such a test. Those errors are percentages of the all-electron HSE06 value, and a positive one lies on the side away from zero. With p or d spin, much of r²SCAN's and PBEsol's difference from HSE06 in a is this error in the core's treatment, so b and the atoms' spins compare the functionals more fairly. The field gradients weren't tested in that way. Quadrupole couplings of B, Zn, Ga, Ge and In may be somewhat off. Searching 47 defects again, with three times the random moves, found a state that was over 0.1 eV lower at 5 of their 154 stable charges (3%), all in oxides.", "definitions": "Couplings are for H = S·A·I, with the state's whole spin S, and include the sign of the isotope's magnetic moment. The isotropic part a is the contact term. The axial part b is half of the dipolar principal value of largest size, so an axial tensor has a + 2b along its axis and a − b across it. At g = 2, 28.0 MHz splits a line by 1 mT. Vzz is the electric field gradient's principal value of largest size, and η is |Vxx − Vyy|/|Vzz|. In the methods other than HSE06, b and Vzz are from the principal values whose axes lie nearest to HSE06's. An atom's spin is the net spin, in electrons, of all the space that is nearer to it than to any other atom, so a vacancy's is shared among its neighbours. The parts by angular momentum are those within its PAW sphere, which misses much of a diffuse orbital and can take in some of a neighbour's. Places are in Å from the defect's middle. They and the axes are in the Cartesian frame of the primitive cell below. A small v is a vacancy.", "notes": ["Another state, with S = 3/2, was relaxed too, and in HSE06 lies 0.25 eV above this one."], "structure_in_HSE06": {"in_words": "One Cu lies 0.67 Å from a 6-fold site of Y, with 4 O at 1.86 to 1.91 Å.", "atoms_as_element_x_y_z_spin": ["Cu 0.00 0.00 0.00 0.00", "O 1.34 -0.35 1.24 0.00", "O -1.23 -0.85 1.17 0.00", "O -1.05 -0.63 -1.45 0.02", "O 1.03 1.25 -1.01 0.03", "O -1.25 2.15 1.93 0.01", "O -1.79 2.37 -1.27 0.84"]}, "spin_on_all_atoms_by_element": {"HSE06": {"Cu": 0.0, "O": 1.03, "Y": -0.03}, "DD-PBE0": {"Cu": 0.0, "O": 1.03, "Y": -0.02}, "r²SCAN": {"Cu": 0.0, "O": 1.02, "Y": -0.03}, "PBEsol": {"Cu": 0.01, "O": 1.01, "Y": -0.02}}, "isotopes": {"⁶³Cu": {"I": "3/2", "γ/2π_MHz/T": 11.3, "Q_barn": -0.22, "natural_abundance_percent": 69.17, "tests_on_radicals": {"with pure d spin": {"all_electron_a_in_HSE06_MHz": -367, "VASP's_error_percent": {"HSE06": -21, "r²SCAN": 2}}, "with s-like spin": {"all_electron_a_in_HSE06_MHz": 5937, "VASP's_error_percent": {"HSE06": 1, "r²SCAN": 1, "PBEsol": 3}}, "VASP's_error_in_b_in_HSE06_percent": 6}}, "¹⁷O": {"I": "5/2", "γ/2π_MHz/T": -5.774, "Q_barn": -0.0256, "natural_abundance_percent": 0.038, "tests_on_radicals": {"with s-like spin": {"all_electron_a_in_HSE06_MHz": -275, "VASP's_error_percent": {"HSE06": 3, "r²SCAN": 15, "PBEsol": 6}}, "with pure p spin": {"all_electron_a_in_HSE06_MHz": -58.8, "VASP's_error_percent": {"HSE06": 5, "r²SCAN": 69, "PBEsol": 19}}, "VASP's_error_in_b_in_HSE06_percent": 2}}, "⁸⁹Y": {"I": "1/2", "γ/2π_MHz/T": -2.095, "natural_abundance_percent": 100.0, "tests_on_radicals": {"with pure d spin": "none", "with s-like spin": {"all_electron_a_in_HSE06_MHz": -782, "VASP's_error_percent": {"HSE06": 3, "r²SCAN": 4, "PBEsol": 3}}, "VASP's_error_in_b_in_HSE06_percent": 8}}}, "about_the_shells": "No symmetry was imposed on the runs. The approximate point group has those of the crystal's operations that keep the nearby atoms within 0.07 Å (0.2 Å in a flexible network, if its bonds match), and the main spins and their couplings within 15%, in HSE06 or on a mesh if one was run. Spins and tensors are averaged over it, since the supercell and its k-point often have less symmetry than the defect. Where they split like nuclei by more than that, the group found is too low. A shell is the nuclei of one element that lie about as far from the defect's middle and whose principal values match within about 5% of the largest, by symmetry or by chance. Its values are their mean, and its place, neighbours and axis are those of one of them. Only the defect's own atoms, those with the most spin and the most strongly coupled are given, and none that lies nearly as close to the defect's image in the next cell. The values are for one frozen structure, whose spin can be gathered on fewer atoms than ESR finds. A real centre that hops or tunnels between like distortions shows their average, and one on another of the host's sites may differ.", "approximate_point_group": "C1", "shells": [{"nucleus": "⁶³Cu", "count": 1, "role": "the defect's own", "place_Å": "0.00 0.00 0.00", "from_the_nearest_atom_with_the_most_spin_Å": 3.23, "neighbours": "4 O at 1.86 to 1.91 Å", "spin_on_each_atom": {"HSE06": -0.003, "DD-PBE0": -0.004, "r²SCAN": 0.004, "PBEsol": 0.011}, "spin_in_its_sphere_in_HSE06": {"d": -0.001}, "isotropic_a_MHz": {"HSE06": -3.88, "DD-PBE0": -4.31, "r²SCAN": -0.57, "PBEsol": 0.72}, "core's_part_of_a_in_HSE06_MHz": 0.4, "axial_b_MHz": {"HSE06": 3.25, "DD-PBE0": 3.34, "r²SCAN": 3.27, "PBEsol": 3.77}, "principal_values_in_HSE06_MHz": [-9.27, -5.0, 2.63], "axis_of_b_in_HSE06": "-0.19 0.98 -0.06", "quadrupole_coupling_eQVzz/h_MHz": {"HSE06": 102, "DD-PBE0": 104, "r²SCAN": 84.2, "PBEsol": 76.2}, "η_in_HSE06": 0.34}, {"nucleus": "¹⁷O", "count": 1, "role": "the one with the most spin in HSE06", "place_Å": "-1.79 2.37 -1.27", "neighbours": "3 Y at 2.27 to 2.37 Å", "spin_on_each_atom": {"HSE06": 0.845, "DD-PBE0": 0.858, "r²SCAN": 0.752, "PBEsol": 0.61}, "spin_in_its_sphere_in_HSE06": {"s": 0.012, "p": 0.667}, "isotropic_a_MHz": {"HSE06": -43.8, "DD-PBE0": -44.9, "r²SCAN": -87.7, "PBEsol": -22.7}, "core's_part_of_a_in_HSE06_MHz": 106, "axial_b_MHz": {"HSE06": -124, "DD-PBE0": -126, "r²SCAN": -113, "PBEsol": -89.0}, "principal_values_in_HSE06_MHz": [-292, 81.4, 79.9], "axis_of_b_in_HSE06": "-0.59 0.68 -0.43", "quadrupole_coupling_eQVzz/h_MHz": {"HSE06": -14.8, "DD-PBE0": -15.1, "r²SCAN": -13.1, "PBEsol": -9.99}, "η_in_HSE06": 0.04}, {"nucleus": "¹⁷O", "count": 1, "place_Å": "-3.59 4.38 -1.13", "from_the_nearest_atom_with_the_most_spin_Å": 2.7, "neighbours": "4 Y at 2.28 to 2.37 Å", "spin_on_each_atom": {"HSE06": 0.106, "DD-PBE0": 0.099, "r²SCAN": 0.143, "PBEsol": 0.174}, "spin_in_its_sphere_in_HSE06": {"s": 0.003, "p": 0.097}, "isotropic_a_MHz": {"HSE06": -21.0, "DD-PBE0": -20.9, "r²SCAN": -28.3, "PBEsol": -16.2}, "core's_part_of_a_in_HSE06_MHz": 15.7, "axial_b_MHz": {"HSE06": -18.4, "DD-PBE0": -17.3, "r²SCAN": -23.8, "PBEsol": -26.7}, "principal_values_in_HSE06_MHz": [-57.7, -2.72, -2.49], "axis_of_b_in_HSE06": "-0.64 0.73 0.23", "quadrupole_coupling_eQVzz/h_MHz": {"HSE06": -1.74, "DD-PBE0": -1.61, "r²SCAN": -2.34, "PBEsol": -2.8}, "η_in_HSE06": 0.6}, {"nucleus": "¹⁷O", "count": 1, "place_Å": "1.03 1.25 -1.01", "from_the_nearest_atom_with_the_most_spin_Å": 3.05, "neighbours": "1 Cu at 1.91 Å and 3 Y at 2.35 to 2.74 Å", "spin_on_each_atom": {"HSE06": 0.029, "DD-PBE0": 0.028, "r²SCAN": 0.046, "PBEsol": 0.073}, "spin_in_its_sphere_in_HSE06": {"s": 0.001, "p": 0.027}, "isotropic_a_MHz": {"HSE06": -4.44, "DD-PBE0": -4.45, "r²SCAN": -7.05, "PBEsol": -4.33}, "core's_part_of_a_in_HSE06_MHz": 4.51, "axial_b_MHz": {"HSE06": -4.95, "DD-PBE0": -4.68, "r²SCAN": -7.41, "PBEsol": -10.8}, "principal_values_in_HSE06_MHz": [-14.3, 0.98, 0.03], "axis_of_b_in_HSE06": "0.97 -0.25 -0.07", "quadrupole_coupling_eQVzz/h_MHz": {"HSE06": -7.79, "DD-PBE0": -7.8, "r²SCAN": -7.43, "PBEsol": -7.06}, "η_in_HSE06": 0.14}, {"nucleus": "¹⁷O", "count": 1, "place_Å": "-1.05 -0.63 -1.45", "from_the_nearest_atom_with_the_most_spin_Å": 3.09, "neighbours": "1 Cu at 1.90 Å and 3 Y at 2.29 to 2.41 Å", "spin_on_each_atom": {"HSE06": 0.018, "DD-PBE0": 0.018, "r²SCAN": 0.021, "PBEsol": 0.022}, "spin_in_its_sphere_in_HSE06": {"p": 0.017}, "isotropic_a_MHz": {"HSE06": -2.31, "DD-PBE0": -2.36, "r²SCAN": -3.25, "PBEsol": -1.17}, "core's_part_of_a_in_HSE06_MHz": 2.74, "axial_b_MHz": {"HSE06": -3.34, "DD-PBE0": -3.27, "r²SCAN": -3.85, "PBEsol": -3.71}, "principal_values_in_HSE06_MHz": [-9.0, 1.29, 0.77], "axis_of_b_in_HSE06": "-0.03 0.95 0.31", "quadrupole_coupling_eQVzz/h_MHz": {"HSE06": -7.02, "DD-PBE0": -7.03, "r²SCAN": -6.99, "PBEsol": -6.82}, "η_in_HSE06": 0.22}, {"nucleus": "⁸⁹Y", "count": 1, "place_Å": "-2.61 3.29 0.64", "from_the_nearest_atom_with_the_most_spin_Å": 2.27, "neighbours": "6 O at 2.20 to 2.29 Å", "spin_on_each_atom": {"HSE06": -0.011, "DD-PBE0": -0.011, "r²SCAN": -0.012, "PBEsol": -0.01}, "spin_in_its_sphere_in_HSE06": {"s": -0.002, "p": -0.007, "d": -0.013}, "isotropic_a_MHz": {"HSE06": 8.13, "DD-PBE0": 8.15, "r²SCAN": 8.5, "PBEsol": 6.9}, "axial_b_MHz": {"HSE06": -0.17, "DD-PBE0": -0.17, "r²SCAN": -0.17, "PBEsol": 0.0}, "principal_values_in_HSE06_MHz": [8.46, 8.14, 7.79]}, {"nucleus": "⁸⁹Y", "count": 1, "place_Å": "0.08 2.86 -2.56", "from_the_nearest_atom_with_the_most_spin_Å": 2.33, "neighbours": "6 O at 2.21 to 2.44 Å", "spin_on_each_atom": {"HSE06": -0.007, "DD-PBE0": -0.006, "r²SCAN": -0.008, "PBEsol": -0.007}, "spin_in_its_sphere_in_HSE06": {"s": -0.001, "p": -0.005, "d": -0.008, "f": 0.001}, "isotropic_a_MHz": {"HSE06": 6.0, "DD-PBE0": 6.01, "r²SCAN": 6.46, "PBEsol": 5.38}, "axial_b_MHz": {"HSE06": 0.19, "DD-PBE0": 0.2, "r²SCAN": 0.19, "PBEsol": 0.1}, "principal_values_in_HSE06_MHz": [6.38, 5.94, 5.68], "axis_of_b_in_HSE06": "0.83 -0.32 -0.45"}, {"nucleus": "⁸⁹Y", "count": 1, "place_Å": "-2.64 0.58 -2.57", "from_the_nearest_atom_with_the_most_spin_Å": 2.37, "neighbours": "6 O at 2.21 to 2.37 Å", "spin_on_each_atom": {"HSE06": -0.005, "DD-PBE0": -0.005, "r²SCAN": -0.005, "PBEsol": -0.004}, "spin_in_its_sphere_in_HSE06": {"s": -0.001, "p": -0.004, "d": -0.005}, "isotropic_a_MHz": {"HSE06": 5.0, "DD-PBE0": 5.03, "r²SCAN": 5.27, "PBEsol": 4.01}, "axial_b_MHz": {"HSE06": 0.19, "DD-PBE0": 0.21, "r²SCAN": 0.21, "PBEsol": 0.07}, "principal_values_in_HSE06_MHz": [5.38, 4.84, 4.78], "axis_of_b_in_HSE06": "0.11 0.82 0.56"}], "agreement_between_methods": {"about": "Each is against HSE06. The overlap is 1 − Σ|s − s′|/Σ(|s| + |s′|) over all atoms, and is 1 where their spins are the same. The counts and the mean are over the shells above that have a principal value of 5 MHz or more in HSE06, and the mean is of the changes' sizes, in the principal value whose axis lies nearest to that of HSE06's largest. DD-PBE0 has nearly HSE06's share of exact exchange in this host, so their agreement is little test.", "DD-PBE0": {"overlap_of_the_atoms'_spins": 0.99, "shells_with_the_same_sign_of_a": "8 of 8", "same_strongest_shell": true, "mean_change_in_the_largest_principal_value_percent": 2}, "r²SCAN": {"overlap_of_the_atoms'_spins": 0.91, "shells_with_the_same_sign_of_a": "8 of 8", "same_strongest_shell": true, "mean_change_in_the_largest_principal_value_percent": 22}, "PBEsol": {"overlap_of_the_atoms'_spins": 0.78, "shells_with_the_same_sign_of_a": "7 of 8", "same_strongest_shell": true, "mean_change_in_the_largest_principal_value_percent": 38}}, "host_crystal": {"space_group": "Ia-3", "primitive_cell_Å": ["5.3045 5.3045 5.3045", "5.3045 -5.3045 -5.3045", "-5.3045 5.3045 -5.3045"], "supercell_matrix": [[-1, 1, 0], [0, -1, 1], [1, 2, 1]], "nearest_image_Å": 15}, "run_times": ["a rough start in PBEsol or PBEsol+U, an HSE06 relaxation, and the couplings in HSE06 and then in the three other methods, in VASP (160 atoms): 11,571 s on 32 vCPUs (AMD EPYC).", "a rough start in PBEsol or PBEsol+U and an HSE06 relaxation of the other state, in VASP (160 atoms): 6,112 s on 32 vCPUs (AMD EPYC)."]}